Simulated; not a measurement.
{"formula": "ScZrTi2N4", "space_group": "P2/m", "property": "electric field gradients and quadrupole couplings", "method": {"name": "r²SCAN", "program": "dft", "known_error": "In our tests on 74 crystals, 83 quadrupole couplings of various elements lay typically 10% from the measured ones, and within 25% four times in five, though small ones can be far off."}, "notes": ["The gradients are for atoms at rest. Vzz is the tensor's principal value of largest size. A coupling is the size of eQVzz/h, for the isotope's tabulated quadrupole moment Q (Stone, IAEA, INDC(NDS)-0833, 2021). A site's number counts its element's sites in the structure's order."], "caution": "Some of these results are doubtful; see the notes after them.", "values": {"sites": {"Sc": {"Vzz_1e21_V_per_m2": -0.39, "asymmetry": 0.36, "Vzz_axis": "at 46° to its shortest bond (to N)", "isotope": "45Sc", "quadrupole_coupling_size_MHz": 2.06, "highest_NQR_line_MHz": 0.435}, "Zr": {"Vzz_1e21_V_per_m2": 0.8, "asymmetry": 0.68, "isotope": "91Zr", "quadrupole_coupling_size_MHz": 3.4, "highest_NQR_line_MHz": 0.949}, "Ti1": {"Vzz_1e21_V_per_m2": 0.4, "asymmetry": 0.93, "isotope": "49Ti", "quadrupole_coupling_size_MHz": 2.4, "highest_NQR_line_MHz": 0.466}, "Ti2": {"Vzz_1e21_V_per_m2": 0.4, "asymmetry": 0.26, "isotope": "49Ti", "quadrupole_coupling_size_MHz": 2.41, "highest_NQR_line_MHz": 0.513}, "N1": {"Vzz_1e21_V_per_m2": 0.23, "asymmetry": 0.54, "isotope": "14N", "quadrupole_coupling_size_MHz": 0.111, "highest_NQR_line_MHz": 0.099}, "N2": {"Vzz_1e21_V_per_m2": -0.34, "asymmetry": 0.23, "isotope": "14N", "quadrupole_coupling_size_MHz": 0.166, "highest_NQR_line_MHz": 0.134}}}, "structure": {"cell": {"a": 5.366, "b": 3.103, "c": 5.374, "beta": 109.4}, "sites": [["Sc", "1a", 0, 0, 0], ["Zr", "1f", 0, 0.5, 0.5], ["Ti", "1e", 0.5, 0.5, 0], ["Ti", "1g", 0.5, 0, 0.5], ["N", "2m", 0.2643, 0, 0.757], ["N", "2n", 0.2632, 0.5, 0.2528]], "relaxed_in": "r²SCAN", "starting_structure": "a calculated one from the Alexandria database"}, "ground_state": {"method": "r²SCAN", "program": "dft", "energy_above_hull_meV_per_atom": 42, "magnetic_order": "none"}, "notes_on_the_results": {"notes": ["At Zr, Ti1, Ti2, N1 and N2, a coarser mesh of k-points may change the gradient by up to a quarter, or by 0.04 × 10²¹ V/m² where it is small.", "Where the asymmetry is near 1, Vzz's sign and axis say little."]}, "run_times": {"this_property": ["r²SCAN single point with electric field gradients, 2 runs (8 atoms): 15 s (2,200 k-points) and 22 s (4,394 k-points) on 16 vCPUs (AMD EPYC)."]}}